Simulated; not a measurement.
{"formula": "GaMo4S8", "space_group": "F-43m", "property": "the gap and the moments in a hybrid functional", "method": {"name": "a hybrid functional, starting from the crystal as relaxed in r²SCAN", "program": "dft", "settings": {"hybrid": "r2SCANh"}, "run_in": "r²SCANh", "as_run": ["The DFT code calculated the crystal as relaxed in r²SCAN, with no atom moved and in its magnetic order, in r²SCANh, which has 10% exact exchange at every range, with the rest of exchange and correlation from r²SCAN."], "in_general": "Bands and any moments are made self-consistent in the hybrid from the ground state's magnetic order, with atoms held and without spin–orbit coupling. The less a crystal screens, the more exact exchange it needs. In our tests against 125 nonmagnetic solids' measured gaps, HSE06 was mostly nearer where PBE0 gave under 5 eV, which averaged 0.5 too wide. PBE0 was nearer above. Beyond 6.5 eV both fell short. The DFT code gives the levels and the moments, and our own scripts find the band edges among them.", "caveats": ["Those differ slightly, which adds to the error of any difference between the runs, and can by itself fail a check."]}, "notes": ["The DFT code calculated the crystal as relaxed in r²SCAN, with no atom moved and in its magnetic order, in r²SCANh, which has 10% exact exchange at every range, with the rest of exchange and correlation from r²SCAN."], "structure": {"cell": {"a": 9.79}, "sites": [["Ga", "4a", 0, 0, 0], ["Mo", "16e", 0.3984, 0.3984, 0.3984], ["S", "16e", 0.135, 0.135, 0.135], ["S", "16e", 0.6331, 0.6331, 0.6331]], "relaxed_in": "r²SCAN", "starting_structure": "a measured one from the Crystallography Open Database"}, "values": {"band_gap_by_r²SCANh_in_eV": 0.8}, "notes_on_the_results": {"notes": ["Band gap (r²SCANh): 0.80 eV, indirect, from X to W. Both edges belong to the minority spin. The least direct gap within one spin is 0.84 eV, at W. r²SCAN's own gap is 0.21 eV, from X to Γ, and its least direct gap within one spin is 0.26 eV.", "Moments in r²SCANh: Mo 0.18 (0.17 before) μB, with a net moment of 1.00 μB per formula unit."]}, "run_times": {"this_calculation": ["r²SCANh single point (13 atoms, 3×3×3 k-mesh, spin-polarised): 49 s on 16 vCPUs (AMD EPYC).", "r²SCANh single point with band energies, 2 runs (13 atoms, 3×3×3 k-mesh, spin-polarised): 49 s (bands at 4 k-points) and 72 s (bands at 7 k-points) on 16 vCPUs (Intel Xeon).", "PBEsol+U single point, 2 runs (13 atoms, 16 k-points, spin-polarised): 7 to 8 s each on 4 vCPUs.", "PBEsol+U search for the lowest filling of the orbitals (13 atoms, 16 k-points, spin-polarised, light settings): 46 s on 4 vCPUs (AMD EPYC 9R45).", "r²SCANh single point (13 atoms, 3×3×3 k-mesh, spin-polarised): 62 s on 16 vCPUs (Intel Xeon).", "r²SCANh single point with band energies (13 atoms, 3×3×3 k-mesh, bands at 7 k-points, spin-polarised): 92 s on 16 vCPUs (AMD EPYC).", "Together these used 90 vCPU-minutes."]}}